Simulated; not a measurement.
{"formula": "BaAuPuTe3", "space_group": "Cmcm", "property": "refractive index and optical absorption", "method": {"name": "r²SCAN+rVV10 by independent particles, moved to HSE06's gap, without excitons, local fields, phonons or spin–orbit coupling", "program": "dft", "known_error": "We have no test on magnets, and in our tests on 54 other crystals with direct gaps over 1.2 eV, it missed the refractive index measured below the gap by 3% on average."}, "notes": ["Spin–orbit coupling, which is left out, splits a partly filled f shell, and may change the gap and this spectrum markedly.", "The onsets share the error of HSE06's gap. We have no test on such magnets, and in our tests on four magnetic dioxides of actinides HSE06 missed the measured gap by 0.3 eV on average.", "Coordinates of k are in the reciprocal axes of the conventional cell.", "The remaining notes are on the crystal's structure and ground state.", "A partly filled 5f shell has several states in r²SCAN, and a calculation can end in one that is up to 0.1 eV per atom above the lowest, with another gap and another ranking of the magnetic orders.", "Without spin–orbit coupling, a narrow gap in r²SCAN+rVV10 of a compound of Sb, Te, Hg or Tl can be too wide as well as too narrow.", "r²SCAN+rVV10 can choose the wrong magnetic order, or give one to a crystal that really has none."], "caution": "The crystal's structure or ground state is in some doubt; see the notes after the results.", "structure": {"cell": {"a": 4.484, "b": 15.072, "c": 11.474}, "sites": [["Ba", "4c", 0, 0.2437, 0.25], ["Au", "4c", 0, 0.535, 0.25], ["Pu", "4a", 0, 0, 0], ["Te", "4c", 0, 0.9202, 0.25], ["Te", "8f", 0, 0.3584, 0.5545]], "relaxed_in": "r²SCAN+rVV10", "starting_structure": "a calculated one from the Alexandria database"}, "values": {"refractive_index_at_long_wavelengths": 2.92, "electronic_permittivity": 8.53, "refractive_index_at_589_nm": 3.03, "refractive_index_at_589_nm_by_polarisation": {"along a": 2.85, "along b": 3.14, "along c": 3.15}, "birefringence_at_long_wavelengths": 0.146, "birefringence_at_589_nm": 0.3, "abbe_number": null, "onset_of_direct_absorption_at_1_per_μm_eV": 1.6, "onset_above_band_gap_eV": 0.56, "onset_of_direct_absorption_at_10_per_μm_eV": 1.97, "direct_absorption_at_589_nm_per_μm": 10, "efficiency_of_an_ideal_solar_cell_0.5_μm_thick_by_direct_absorption_percent": 18.7}, "ground_state": {"method": "r²SCAN+rVV10", "program": "dft", "energy_above_hull_meV_per_atom": 0, "magnetic_order": "ferromagnetic", "kind_of_order_is_decided_in_this_method": false}, "notes_on_the_results": {"notes": ["Every transition is moved up by 0.91 eV, which makes the least direct gap 1.32 eV, as in HSE06. The band gap in HSE06 is 1.04 eV, and without phonons nothing is absorbed between the two.", "The transition across r²SCAN+rVV10's least direct gap, at a point near k = (0, 0.31, 0), is weak: its Kane energy 2|p|²/m is 0.01 eV, as a mean over polarisations (0.00 along a, 0.00 along b and 0.03 along c). The first transition at that point whose mean Kane energy is 1 eV or more lies 1.55 eV higher.", "Some polarisation reaches 1 per μm at 1.56 eV, and at 1.68 eV all of them do, a spread of 0.12 eV. By axis, it is first reached at 1.68 eV along a, 1.56 eV along b and 1.59 eV along c.", "Up to 8 eV, the mean ε₂, smoothed by 0.1 eV, has peaks of 2.8 at 2.0 eV, 2.9 at 2.5 eV and 12 at 4.7 eV.", "Light of 589 nm lies above the direct gap, so the index there is the real part of a complex one, which we haven't tested and which can change fast with the wavelength. The mean index doesn't rise from 656 nm to 486, where it is 3.19 and 3.13, so it has no Abbe number.", "Sunlight (AM1.5G) offers 46.2 mA/cm² above the band gap of 1.04 eV, of which a film 500 nm thick on a mirror, with no reflection at its front, absorbs 27.7 by direct transitions. With only the radiative loss of a perfect absorber with that gap, a film's efficiency would be 18.7%. That is as uncertain as the absorption near the edge.", "The shift exceeds the gap that it corrects, so the strength of the absorption near the edge is uncertain. Where that absorption is strong, the index is uncertain too, even at long wavelengths. In a magnet one shift for all transitions is crude, and those within an ion's own shell, which colour many such crystals, are missing. With Pu, spin–orbit coupling could lower the edge by anything from almost nothing to about 1.2 eV, and no value from this spectrum is corrected for that. If p, d or f levels of Au, Pu and Te form a band edge, spin–orbit coupling mixes them, which can brighten a weak or forbidden transition, though not one that parity forbids, and can shrink the spread between polarisations. r²SCAN+rVV10 misplaces the f levels of Pu, so the transitions from or to them are unreliable.", "The remaining notes are on the crystal's structure and ground state.", "The ground state's moments on plutonium are the spins alone, without the orbital moments that spin–orbit coupling brings. The real moments on plutonium, and their order, may be quite different, or they may vanish.", "The magnetic order is undecided, since the lowest states are too close to rank with confidence.", "The gap depends on the order: in r²SCAN+rVV10 and on the same k-points, another state, with opposed spins and no net moment, has a gap that is 0.12 eV wider."]}, "run_times": {"this_property": ["HSE06 single point with band energies, 2 runs (12 atoms, 24 k-points, bands at 6 k-points, spin-polarised): 7.5 to 8.4 min each on 16 vCPUs.", "PBEsol+U single point, 2 runs (12 atoms, 10 k-points, spin-polarised): 36 to 80 s each on 4 vCPUs (Intel Xeon).", "PBEsol+U search for the lowest filling of the orbitals (12 atoms, 10 k-points, spin-polarised, light settings): 11 min on 4 vCPUs (Intel Xeon).", "r²SCAN+rVV10 single point with independent-particle optics, stopped by an error (12 atoms, 160 k-points, 102 empty bands, spin-polarised): 2.2 min on 16 vCPUs (AMD EPYC).", "r²SCAN+rVV10 single point with independent-particle optics, 2 runs (12 atoms, 160 k-points, spin-polarised): 2.0 min (1 k-point for the optics, 51 empty bands) and 17 min (102 empty bands, k·p interpolation between the k-points) on 16 vCPUs (AMD EPYC).", "Together these used 11 vCPU-hours."]}}